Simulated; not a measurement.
{"formula": "LaInOSe2", "space_group": "Aem2", "property": "vacancy", "of": {"defect": "Se vacancy", "site": ["Se", "4c", 0.2059, 0.25, 0.5009], "charge": 0}, "method": {"name": "r²SCAN supercell, relaxed in a fixed cell", "program": "dft", "known_error": "In 25 pure metals the vacancy's energy was 0.3 eV from the measured one on average and up to 1.1 eV off, and five vacancies other than O's in compounds with a gap were 0.2 to 1.1 eV too low; no alloy or metallic compound was checked, and of magnetic compounds only two oxides, whose O vacancies were 0.3 and 0.9 eV too high."}, "notes": ["It is in a supercell of 80 atoms that repeats every 11.9 Å.", "In the compound the chemical potential of Se is at most its element's, and wherever it is lower, the vacancy costs less by as much.", "Only the neutral defect was calculated, though in a crystal with a gap a charged one may cost less.", "An element's sites are numbered in the order in which the structure lists them.", "The remaining notes are on the crystal's structure and ground state.", "The gap in r²SCAN is typically 20 to 30% too narrow, by our tests."], "structure": {"cell": {"a": 13.417, "b": 5.831, "c": 5.927}, "sites": [["La", "4c", 0.0899, 0.25, 0], ["In", "4c", 0.3907, 0.25, 0.4379], ["O", "4a", 0, 0, 0.2483], ["Se", "4c", 0.2059, 0.25, 0.5009], ["Se", "4c", 0.4134, 0.25, 0.9843]], "relaxed_in": "r²SCAN", "starting_structure": "a guess, made by putting other elements into another crystal's structure, and relaxing or resizing it with learned potentials"}, "values": {"formation_energy_with_its_atom_put_in_its_element_eV": 1.46, "the_same_with_no_atom_moved_eV": 2.27, "element_as": "trigonal Se (space group P3_121)", "change_of_net_moment_muB": 0.0}, "ground_state": {"method": "r²SCAN", "program": "dft", "energy_above_hull_meV_per_atom": 0, "magnetic_order": "none"}, "notes_on_the_results": {"notes": ["Of the sites that DFT relaxed, the cheapest is Se1.", "Relaxing moves the nearest atom, In, by 0.59 Å inwards.", "The crystal's gap in r²SCAN is 1.31 eV, and the vacancy leaves no level deep in it, and no free electrons or holes. Its filled levels lie in the valence band or near it, so any electrons that it frees lie that low, which doesn't rule out a deep donor.", "A learned potential (PET-OMat) gave DFT its first guesses, and found no other low minimum by pushing the atoms around this vacancy. From the undistorted crystal, DFT reached the same energy. Also relaxed: Se2 from the undistorted crystal, 0.63 eV higher (its largest move is In's 1.20 Å); Se2 from its first guess, 1.01 eV higher (its largest move is In's 0.42 Å, its shortest new contact is In–Se at 2.79 Å and its highest filled level lies about 0.5 eV above the valence band)."]}, "run_times": {"this_property": ["The learned potential PET-OMat, relaxations of a supercell with a vacancy (79 atoms, 2 defect positions): 77 s on 16 vCPUs (Intel Xeon).", "r²SCAN relaxation in a fixed cell, 5 runs (6 k-points): from 47 s (80 atoms, 6 steps) to 4.0 min (79 atoms, 16 steps) on 16 vCPUs, summing to 8.5 min.", "r²SCAN single point, 11 runs (79 atoms): from 28 s (6 k-points) to 78 s (6 k-points, spin-polarised) on 16 vCPUs, summing to 10 min.", "r²SCAN single point, 2 runs (10 atoms): 12 s (48 k-points) and 13 s (96 k-points) on 4 vCPUs.", "Together these used 5.4 vCPU-hours.", "Its runs, timed or not, include those on the perfect crystal, but not any shared ones behind its element's energy."]}}